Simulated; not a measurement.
{"formula": "LaPd15Bi4", "space_group": "P4/mmm", "property": "relaxed structure and formation energy", "method": {"name": "r²SCAN", "program": "dft", "known_error": "On compounds other than oxides and halides in our tests, it missed measured formation enthalpies by 0.06 eV per atom and volumes by 1.6% on average. Its competing phases and elements may have used any of our builds. Put on one zero, their energies agreed within 0.13 meV per atom in nine of ten, but about one magnetic run in fifty ended in another state."}, "notes": ["A learned potential took the relaxation's first steps, and DFT finished it. No distortion of lower symmetry was looked for, except any that an order of spins or orbitals brings, so the crystal may be unstable against one.", "The values with spin–orbit coupling rest on a further run, with no atom moved. All the others leave it out. In our tests on four compounds of Pb, formation energies lay 0.12 eV per atom below measured enthalpies on average without the coupling, and 0.03 below with it.", "The hull is built from a list of measured and predicted phases of these elements, in the same method. Most of those were relaxed by a learned potential and then loosely by DFT, which in a few left the potential's cell as it was.", "In our tests the cohesive energies of 22 transition metals missed by 0.4 eV per atom on average, and a compound carries its elements' errors in proportion.", "Without spin–orbit coupling, which lowers free atoms of Tl, Pb, Bi and Po, the cohesive energy is too high.", "The states at the Fermi level are averaged over about 0.1 eV.", "A label such as Pd1 counts that element's sites, in the structure's order.", "The formation energy is relative to double hcp La, fcc Pd (ferromagnetic in r²SCAN, unlike the real metal; the moments lower that metal by about 10 meV per Pd atom) and rhombohedral Bi.", "Our list of phases has no other structure of this formula, so none was compared."], "values": {"formation_energy_eV_per_atom": -0.329, "energy_above_hull_meV_per_atom": 33, "cohesive_energy_eV_per_atom": 4.06, "band_gap_eV": 0.0, "states_at_fermi_level_per_eV_per_atom": 0.53, "unenhanced_sommerfeld_coefficient_mJ_per_K2_per_mol_of_atoms": 1.26, "density_g_per_cm3": 12.19, "volume_Å3_per_atom": 17.51, "magnetic_order": "none", "formation_energy_with_spin_orbit_eV_per_atom": -0.286, "band_gap_with_spin_orbit_eV": 0.0, "states_at_fermi_level_with_spin_orbit_per_eV_per_atom": 0.57, "dimensions_of_bonding": 3, "is_polar": false, "nearest_neighbours_Å": {"Pd–Pd": 2.86, "Pd–Bi": 2.87, "La–Pd": 2.93}, "neighbours": {"La": "12 Pd (4 at 2.93 and 8 at 2.97 Å) [cuboctahedron]", "Pd1": "4 La at 2.93 Å and 8 Pd at 2.97 Å [cuboctahedron]", "Pd2, Pd3, Pd4 and Pd6": "8 Pd at 2.86 to 2.93 Å and 4 Bi at 2.89 to 2.93 Å [cuboctahedron]", "Pd5": "2 Bi at 2.87 Å, 8 Pd (2 at 2.92, 4 at 2.93 and 2 at 2.97 Å) and 2 La at 2.97 Å", "Bi1 and Bi2": "12 Pd at 2.87 to 2.93 Å [cuboctahedron]"}, "lowest_mixture_of_other_formulas": [{"formula": "Pd3Bi", "space_group": "Pmma", "share_of_atoms": 0.7, "formation_energy_eV_per_atom": -0.239, "structure_is_from": "the Materials Project"}, {"formula": "La2Pd9Bi", "space_group": "Amm2", "share_of_atoms": 0.3, "formation_energy_eV_per_atom": -0.647, "structure_is_from": "our own calculations"}], "energy_above_that_mixture_meV_per_atom": 33}, "structure": {"cell": {"a": 4.145, "c": 20.381}, "sites": [["La", "1a", 0, 0, 0], ["Pd", "1c", 0.5, 0.5, 0], ["Pd", "2e", 0, 0.5, 0.5], ["Pd", "2h", 0.5, 0.5, 0.2056], ["Pd", "2h", 0.5, 0.5, 0.4013], ["Pd", "4i", 0, 0.5, 0.1047], ["Pd", "4i", 0, 0.5, 0.3023], ["Bi", "2g", 0, 0, 0.2023], ["Bi", "2g", 0, 0, 0.4008]], "relaxed_in": "r²SCAN", "before_relaxation": {"source": "a calculated one from the Alexandria database", "space_group": "P4/mmm", "cell": {"a": 4.172, "c": 20.644}, "sites": [["La", "1a", 0, 0, 0], ["Pd", "1c", 0.5, 0.5, 0], ["Pd", "2e", 0, 0.5, 0.5], ["Pd", "2h", 0.5, 0.5, 0.2051], ["Pd", "2h", 0.5, 0.5, 0.4008], ["Pd", "4i", 0, 0.5, 0.1041], ["Pd", "4i", 0, 0.5, 0.3018], ["Bi", "2g", 0, 0, 0.2018], ["Bi", "2g", 0, 0, 0.4007]]}}, "notes_on_the_results": {"notes": ["The relaxed crystal is itself among the listed phases, one from Alexandria.", "No lower state came from starting with parallel or opposed spins."]}, "run_times": {"relaxation_and_ground_state": ["The learned potential PET-MAD, first guess at the structure, which DFT may not use (20 atoms): 9 s on 4 vCPUs (Intel Xeon).", "r²SCAN single point, 13 runs: from 20 s (20 atoms, 98 k-points, light settings) to 3.5 min (20 atoms, 98 k-points, spin-polarised, light settings) on 4 vCPUs, summing to 15 min.", "r²SCAN relaxation (20 atoms, 128 k-points, 6 steps): 2.2 min on 4 vCPUs (AMD EPYC 7R43).", "r²SCAN single point with band energies (20 atoms, 128 k-points, bands at 77 k-points): 22 s on 16 vCPUs (Intel Xeon 6975P-C).", "r²SCAN single point with density of states (20 atoms, 50 k-points, 400-point k-mesh for the density of states): 59 s on 4 vCPUs (Intel Xeon Platinum 8488C).", "r²SCAN+SOC single point with density of states (20 atoms, 50 k-points, 400-point k-mesh for the density of states): 2.0 min on 4 vCPUs (AMD EPYC 9R45).", "Together these used 87 vCPU-minutes."]}}